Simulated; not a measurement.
{"formula": "V6SnSi", "space_group": "Pm-3", "property": "magnetic moments under pressure", "method": {"name": "r²SCAN, from cells of slightly less and more volume with the shape and atoms relaxed, at 0 K", "program": "dft", "known_error": "In our tests of r²SCAN on three strongly magnetic metals, the net moment's fall with pressure was within 12% of the measured one in two of them, but three times too small in YFe₂, and in 29 crystals whose d ln m/d ln V was 1 or more, another meta-GGA found no magnetic order in half, and typically differed by a factor of two in the rest."}, "notes": ["The values leave out spin–orbit coupling."], "caution": "The crystal's structure or ground state is in some doubt; see the notes after the results.", "values": {"log_moment_slope_with_log_volume": 0.08, "hydrostatic_bulk_modulus_GPa": 186}, "structure": {"cell": {"a": 4.81}, "sites": [["V", "6f", 0.2668, 0, 0.5], ["Sn", "1a", 0, 0, 0], ["Si", "1b", 0.5, 0.5, 0.5]], "relaxed_in": "r²SCAN", "starting_structure": "a calculated one from the Materials Project"}, "ground_state": {"method": "r²SCAN", "program": "dft", "energy_above_hull_meV_per_atom": 48, "magnetic_order": "ferromagnetic", "kind_of_order_is_decided_in_this_method": false}, "notes_on_the_results": {"notes": ["With 2% less and more volume (steps of 0.02 in ln V), and the shape and atoms relaxed, in the same magnetic order, the pressure changes by +3.88 and −3.57 GPa, which is a bulk modulus of 186 GPa.", "The integral of the spin density's size, which is 0.18 μB per atom, changes by −0.04% when squeezed and by +0.27% when stretched, so d ln m/d ln V is 0.08. The net moment changes by +0.003 and 0.000 μB per formula unit.", "The remaining notes are on the crystal's structure and ground state.", "The magnetic order is undecided, since the lowest states are too close to rank with confidence. DFT often gives a metal weak moments that the real one lacks, so this one's may not be real."]}, "run_times": {"this_property": ["r²SCAN relaxation in a fixed cell, 3 runs (8 atoms, 864 k-points, spin-polarised, 3 steps): 11 to 13 s each on 16 vCPUs (AMD EPYC), summing to 37 s."]}}